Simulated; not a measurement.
{"formula": "Nb2Zn3Al", "space_group": "R-3m", "property": "optical response and colour of a metal", "method": {"name": "r²SCAN", "program": "dft", "known_error": "In our tests on 21 metals, its reflectance near 633 nm missed the measured one by 4 percentage points in the median, but by 19 to 28 in copper, TiN and AuAl₂, and in an earlier test by 38 in VN."}, "notes": ["The spectrum is that of independent particles, without local fields or spin–orbit coupling. The free electrons' damping isn't calculated, but taken as 0.1 eV. The transitions between bands are smeared by 0.1 eV, and their lifetimes, which would smooth peaks and dips, are left out.", "A reflectance is a flat surface's at normal incidence, and the colour is that of its mirror reflection in daylight. They and ε are means over polarisations. The film is free-standing and has that mean ε, and the sunlight is AM1.5G. The sphere is far smaller than the wavelength, and a value for a range is a mean over photon energy. The dip is the lowest clear local minimum from 390 to 750 nm, and its place is only rough.", "The lowest plasmon is taken as the first energy at which ε₁ rises through zero with an ε₂ under 2, or under 5 if that zero is sharp. The strongest peak of energy loss can lie far higher. Over 8 eV ε₁ often grazes zero, so the plasmon can be many eV wide, and another zero could have counted. Its energy hasn't been tested against measurement."], "structure": {"cell": {"a": 5.003, "c": 12.418}, "sites": [["Nb", "6c", 0, 0, 0.3728], ["Zn", "9d", 0.5, 0, 0.5], ["Al", "3a", 0, 0, 0]], "relaxed_in": "r²SCAN", "starting_structure": "a calculated one from the Alexandria database"}, "values": {"unscreened_plasma_energy_of_free_electrons_eV": 3.41, "polarisation_of_plasmon_and_onset": "none, as they are those of the mean ε", "lowest_plasmon_eV": 17.39, "interband_onset_eV": null, "reflectance_percent": {"450 nm": 50, "550 nm": 50, "633 nm": 48, "650 nm": 48}, "permittivity_at_633_nm": {"ε1": 6.1, "ε2": 18}, "dip_in_reflectance": {"wavelength_nm": 650, "reflectance_percent": 48}, "interband_ε2": {"0.5 eV": 36, "0.75 eV": 32, "1 eV": 44, "1.25 eV": 30, "1.5 eV": 23, "2 eV": 19, "3 eV": 19, "5 eV": 8.4}, "colour_CIELAB": {"L*": 76, "a*": 0, "b*": 0, "C*": 1}, "sunlight_absorbed_by_an_opaque_piece_percent": 46, "daylight_through_a_10_nm_film_percent": 23, "width_of_hyperbolic_range_eV": 0.0, "absorption_of_a_small_sphere_in_water_um2_per_um3": {"400 to 700 nm": 12, "700 to 1350 nm": 5.2}, "mean_interband_ε2_from_800_to_2500_nm": 33}, "ground_state": {"method": "r²SCAN", "program": "dft", "energy_above_hull_meV_per_atom": 0, "magnetic_order": "none"}, "notes_on_the_results": {"notes": ["The free electrons' plasma energy is 3.41 eV (3.4 across c and 3.5 along c). The mean ε₁ first rises through zero at 0.63 eV, but with an ε₂ of 34 that is too damped to count as a plasmon. The lowest zero that is sharp, or has little loss, is the plasmon at 17.39 eV.", "Up to 8 eV, the mean ε₂ of the transitions between bands has local peaks of 44 at 1.0 eV and 15 at 5.9 eV. It is already over 1 at 0.3 eV, the lowest energy that is looked at, so no onset is given. A clear window, in which it stays under 1 just above the plasmon, is looked for only where the plasmon lies under 5 eV.", "At 633 nm, depending on the polarisation, it reflects 49% across c and 46% along c, a contrast of 2 points by the unrounded values.", "Between 0.5 and 5 eV, a small sphere of it in water absorbs with its most prominent peak at 4.64 eV, where its cross-section for each volume is 50 μm² per μm³ and ε is −0.03 + 7.9i. The sphere's plasmon needs ε₁ near −3.5 and a small ε₂.", "From 1.07 eV to 1.65 eV, ε₁ is negative for one polarisation and positive for another, and that is the widest of several such stretches. But to count as hyperbolic it has to be larger in size than ε₂ in both, and no such range is 0.05 eV wide. Within that stretch it comes nearest at 1.41 eV, where ε is 3.8 + 27i across c and −5.3 + 24i along c."]}, "run_times": {"this_property": ["r²SCAN single point with independent-particle optics (6 atoms, 9×9×9 k-mesh, 38 empty bands): 12 min on 4 vCPUs (AMD EPYC)."]}}